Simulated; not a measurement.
{"series": "Ions by the loss of OMe from M(OMe)4, in the gas", "what_changes": "the central atom, M", "about": "These values are gathered from the members' own records, and the series may have further members that aren't given here. A pair of members is compared in the methods that have both. The methods disagree on it if two put it in opposite orders, each by more than any stated margin, and it's otherwise too close to tell if one is within that margin. Signs are counted likewise. A percentage is null where the mean size is within the margin. Agreement between methods doesn't show that they're right.", "quantities": [{"quantity": "the threshold at 0 K of dissociative attachment, with the electron on what is lost, in eV", "methods_and_checks": ["A threshold is the least energy that an electron has to bring for the parts at rest, with no barrier or resonance calculated, and a negative one means that the step gives out energy. Single points in PySCF, in a triple-zeta basis with diffuse functions (quadruple zeta for CCSD(T)), on ωB97X-D3(BJ) structures, with a shared spin–orbit shift and, unless the value is vertical, zero-point energy. A member may never have been made. Each ion has the lowest form that any start reached. Other isomers weren't searched for, and may lie lower. Thresholds of attachment aren't checked against measurements."], "members": [{"member": "e⁻ + Ti(OMe)4 → Ti(OMe)3 + OCH3⁻", "ωB97M-V": 2.35, "PBE0-D3(BJ)": 2.43, "r²SCAN-D4": 2.66, "B2GP-PLYP-D3(BJ)": 2.62, "CCSD(T)": 2.62}, {"member": "e⁻ + Zr(OMe)4 → Zr(OMe)3 + OCH3⁻", "ωB97M-V": 3.35, "PBE0-D3(BJ)": 3.27, "r²SCAN-D4": 3.21, "B2GP-PLYP-D3(BJ)": 3.42, "CCSD(T)": 3.39}, {"member": "e⁻ + Hf(OMe)4 → Hf(OMe)3 + OCH3⁻", "ωB97M-V": 3.62, "PBE0-D3(BJ)": 3.5, "r²SCAN-D4": 3.46, "B2GP-PLYP-D3(BJ)": 3.66, "CCSD(T)": 3.62}, {"member": "e⁻ + V(OMe)4 → V(OMe)3 + OCH3⁻", "ωB97M-V": 1.9, "PBE0-D3(BJ)": 1.98, "r²SCAN-D4": 2.34, "B2GP-PLYP-D3(BJ)": 2.22}, {"member": "e⁻ + Ta(OMe)4 → Ta(OMe)3 + OCH3⁻", "ωB97M-V": 2.26, "PBE0-D3(BJ)": 2.4, "r²SCAN-D4": 2.56, "B2GP-PLYP-D3(BJ)": 2.33}, {"member": "e⁻ + Mo(OMe)4 → Mo(OMe)3 + OCH3⁻", "note": "The methods disagree on the spin of Mo(OMe)4: the triplet is lower in PBE0-D3(BJ) and r²SCAN-D4, by up to 0.09 eV. The relaxed Mo(OMe)4 is taken as the singlet in every method.", "ωB97M-V": 1.68, "PBE0-D3(BJ)": 1.55, "r²SCAN-D4": 1.73, "B2GP-PLYP-D3(BJ)": 1.82}, {"member": "e⁻ + W(OMe)4 → W(OMe)3 + OCH3⁻", "ωB97M-V": 2.6, "PBE0-D3(BJ)": 2.61, "r²SCAN-D4": 2.75, "B2GP-PLYP-D3(BJ)": 2.74}, {"member": "e⁻ + Si(OMe)4 → Si(OMe)3 + OCH3⁻", "ωB97M-V": 3.89, "PBE0-D3(BJ)": 3.64, "r²SCAN-D4": 3.57, "B2GP-PLYP-D3(BJ)": 3.81, "CCSD(T)": 3.88}, {"member": "e⁻ + Ge(OMe)4 → Ge(OMe)3 + OCH3⁻", "ωB97M-V": 2.34, "PBE0-D3(BJ)": 2.24, "r²SCAN-D4": 2.13, "B2GP-PLYP-D3(BJ)": 2.42, "CCSD(T)": 2.53}, {"member": "e⁻ + Sn(OMe)4 → Sn(OMe)3 + OCH3⁻", "ωB97M-V": 1.58, "PBE0-D3(BJ)": 1.46, "r²SCAN-D4": 1.34, "B2GP-PLYP-D3(BJ)": 1.61, "CCSD(T)": 1.73}], "agreement": {"margin": 0.05, "all methods": {"on_each_member's_sign": {"agree": 10, "disagree": 0}, "on_each_pair's_order": {"agree": 41, "disagree": 2, "too_close_to_tell": 2}}, "PBE0-D3(BJ) against ωB97M-V": {"on_each_member's_sign": {"agree": 10, "disagree": 0}, "on_each_pair's_order": {"agree": 42, "disagree": 1, "too_close_to_tell": 2}, "mean_difference": -0.049, "mean_absolute_difference_as_percent_of_the_mean_size": 4.3, "mean_absolute_difference_in_changes_between_members_as_percent_of_their_mean_size": 15.0}, "r²SCAN-D4 against ωB97M-V": {"on_each_member's_sign": {"agree": 10, "disagree": 0}, "on_each_pair's_order": {"agree": 42, "disagree": 2, "too_close_to_tell": 1}, "mean_difference": 0.018, "mean_absolute_difference_as_percent_of_the_mean_size": 9.1, "mean_absolute_difference_in_changes_between_members_as_percent_of_their_mean_size": 33.7}, "B2GP-PLYP-D3(BJ) against ωB97M-V": {"on_each_member's_sign": {"agree": 10, "disagree": 0}, "on_each_pair's_order": {"agree": 44, "disagree": 0, "too_close_to_tell": 1}, "mean_difference": 0.108, "mean_absolute_difference_as_percent_of_the_mean_size": 4.8, "mean_absolute_difference_in_changes_between_members_as_percent_of_their_mean_size": 14.1}, "CCSD(T) against ωB97M-V": {"on_each_member's_sign": {"agree": 6, "disagree": 0}, "on_each_pair's_order": {"agree": 14, "disagree": 0, "too_close_to_tell": 1}, "mean_difference": 0.107, "mean_absolute_difference_as_percent_of_the_mean_size": 3.9, "mean_absolute_difference_in_changes_between_members_as_percent_of_their_mean_size": 12.7}}}, {"quantity": "the threshold at 0 K of dissociative ionisation, in eV", "methods_and_checks": ["A threshold is the least energy that an electron has to bring for the parts at rest, with no barrier or resonance calculated, and a negative one means that the step gives out energy. Single points in PySCF, in a triple-zeta basis with diffuse functions (quadruple zeta for CCSD(T)), on ωB97X-D3(BJ) structures, with a shared spin–orbit shift and, unless the value is vertical, zero-point energy. A member may never have been made. Each ion has the lowest form that any start reached. Other isomers weren't searched for, and may lie lower. The check that follows covers only the members that are marked as within it. On 16 measured thresholds of dissociative ionisation (of halomethanes, three hydrides and three carbonyls), ωB97M-V is off by a mean of 0.25 eV (2.1%), which passes the limit of 3% that was set beforehand, as do its trends."], "members": [{"member": "e⁻ + Ti(OMe)4 → Ti(OMe)3⁺ + OCH3 + 2 e⁻", "ωB97M-V": 10.58, "PBE0-D3(BJ)": 10.44, "r²SCAN-D4": 10.45, "B2GP-PLYP-D3(BJ)": 10.55, "CCSD(T)": 10.72}, {"member": "e⁻ + Zr(OMe)4 → Zr(OMe)3⁺ + OCH3 + 2 e⁻", "ωB97M-V": 10.69, "PBE0-D3(BJ)": 10.52, "r²SCAN-D4": 10.47, "B2GP-PLYP-D3(BJ)": 10.73, "CCSD(T)": 10.82}, {"member": "e⁻ + Hf(OMe)4 → Hf(OMe)3⁺ + OCH3 + 2 e⁻", "ωB97M-V": 11.02, "PBE0-D3(BJ)": 10.84, "r²SCAN-D4": 10.84, "B2GP-PLYP-D3(BJ)": 11.06, "CCSD(T)": 11.12}, {"member": "e⁻ + V(OMe)4 → V(OMe)3⁺ + OCH3 + 2 e⁻", "ωB97M-V": 10.1, "PBE0-D3(BJ)": 9.94, "r²SCAN-D4": 9.92, "B2GP-PLYP-D3(BJ)": 9.94}, {"member": "e⁻ + Ta(OMe)4 → Ta(OMe)3⁺ + OCH3 + 2 e⁻", "ωB97M-V": 9.52, "PBE0-D3(BJ)": 9.39, "r²SCAN-D4": 9.44, "B2GP-PLYP-D3(BJ)": 9.49}, {"member": "e⁻ + Mo(OMe)4 → Mo(OMe)3⁺ + OCH3 + 2 e⁻", "note": "The methods disagree on the spin of Mo(OMe)4: the triplet is lower in PBE0-D3(BJ) and r²SCAN-D4, by up to 0.09 eV. The relaxed Mo(OMe)4 is taken as the singlet in every method. The methods disagree on the spin of Mo(OMe)3⁺: the triplet is lower in PBE0-D3(BJ) and r²SCAN-D4, by up to 0.05 eV. The relaxed Mo(OMe)3⁺ is taken as the singlet in every method.", "ωB97M-V": 9.56, "PBE0-D3(BJ)": 9.52, "r²SCAN-D4": 9.59, "B2GP-PLYP-D3(BJ)": 9.5}, {"member": "e⁻ + W(OMe)4 → W(OMe)3⁺ + OCH3 + 2 e⁻", "ωB97M-V": 9.47, "PBE0-D3(BJ)": 9.39, "r²SCAN-D4": 9.51, "B2GP-PLYP-D3(BJ)": 9.49}, {"member": "e⁻ + Si(OMe)4 → Si(OMe)3⁺ + OCH3 + 2 e⁻", "ωB97M-V": 11.3, "PBE0-D3(BJ)": 11.18, "r²SCAN-D4": 11.17, "B2GP-PLYP-D3(BJ)": 11.29, "CCSD(T)": 11.45}, {"member": "e⁻ + Ge(OMe)4 → Ge(OMe)3⁺ + OCH3 + 2 e⁻", "ωB97M-V": 10.89, "PBE0-D3(BJ)": 10.74, "r²SCAN-D4": 10.71, "B2GP-PLYP-D3(BJ)": 10.89, "CCSD(T)": 11.03}, {"member": "e⁻ + Sn(OMe)4 → Sn(OMe)3⁺ + OCH3 + 2 e⁻", "ωB97M-V": 10.67, "PBE0-D3(BJ)": 10.46, "r²SCAN-D4": 10.42, "B2GP-PLYP-D3(BJ)": 10.64, "CCSD(T)": 10.79}], "agreement": {"margin": 0.05, "all methods": {"on_each_member's_sign": {"agree": 10, "disagree": 0}, "on_each_pair's_order": {"agree": 39, "disagree": 0, "too_close_to_tell": 6}}, "PBE0-D3(BJ) against ωB97M-V": {"on_each_member's_sign": {"agree": 10, "disagree": 0}, "on_each_pair's_order": {"agree": 41, "disagree": 0, "too_close_to_tell": 4}, "mean_difference": -0.138, "mean_absolute_difference_as_percent_of_the_mean_size": 1.3, "mean_absolute_difference_in_changes_between_members_as_percent_of_their_mean_size": 7.3}, "r²SCAN-D4 against ωB97M-V": {"on_each_member's_sign": {"agree": 10, "disagree": 0}, "on_each_pair's_order": {"agree": 40, "disagree": 0, "too_close_to_tell": 5}, "mean_difference": -0.128, "mean_absolute_difference_as_percent_of_the_mean_size": 1.4, "mean_absolute_difference_in_changes_between_members_as_percent_of_their_mean_size": 14.3}, "B2GP-PLYP-D3(BJ) against ωB97M-V": {"on_each_member's_sign": {"agree": 10, "disagree": 0}, "on_each_pair's_order": {"agree": 41, "disagree": 0, "too_close_to_tell": 4}, "mean_difference": -0.022, "mean_absolute_difference_as_percent_of_the_mean_size": 0.4, "mean_absolute_difference_in_changes_between_members_as_percent_of_their_mean_size": 8.1}, "CCSD(T) against ωB97M-V": {"on_each_member's_sign": {"agree": 6, "disagree": 0}, "on_each_pair's_order": {"agree": 14, "disagree": 0, "too_close_to_tell": 1}, "mean_difference": 0.13, "mean_absolute_difference_as_percent_of_the_mean_size": 1.2, "mean_absolute_difference_in_changes_between_members_as_percent_of_their_mean_size": 6.6}}}, {"quantity": "the threshold at 0 K of dissociative attachment, with the electron on what remains, in eV", "methods_and_checks": ["A threshold is the least energy that an electron has to bring for the parts at rest, with no barrier or resonance calculated, and a negative one means that the step gives out energy. Single points in PySCF, in a triple-zeta basis with diffuse functions (quadruple zeta for CCSD(T)), on ωB97X-D3(BJ) structures, with a shared spin–orbit shift and, unless the value is vertical, zero-point energy. A member may never have been made. Each ion has the lowest form that any start reached. Other isomers weren't searched for, and may lie lower. Thresholds of attachment aren't checked against measurements."], "members": [{"member": "e⁻ + Ti(OMe)4 → Ti(OMe)3⁻ + OCH3", "ωB97M-V": 3.75, "PBE0-D3(BJ)": 3.9, "r²SCAN-D4": 4.09, "B2GP-PLYP-D3(BJ)": 4.15, "CCSD(T)": 4.04}, {"member": "e⁻ + Zr(OMe)4 → Zr(OMe)3⁻ + OCH3", "ωB97M-V": 4.56, "PBE0-D3(BJ)": 4.44, "r²SCAN-D4": 4.43, "B2GP-PLYP-D3(BJ)": 4.61, "CCSD(T)": 4.53}, {"member": "e⁻ + Hf(OMe)4 → Hf(OMe)3⁻ + OCH3", "ωB97M-V": 4.75, "PBE0-D3(BJ)": 4.59, "r²SCAN-D4": 4.63, "B2GP-PLYP-D3(BJ)": 4.79, "CCSD(T)": 4.68}, {"member": "e⁻ + V(OMe)4 → V(OMe)3⁻ + OCH3", "ωB97M-V": 2.55, "PBE0-D3(BJ)": 2.6, "r²SCAN-D4": 3.12, "B2GP-PLYP-D3(BJ)": 3.05}, {"member": "e⁻ + Ta(OMe)4 → Ta(OMe)3⁻ + OCH3", "note": "In the reference determinant of B2GP-PLYP-D3(BJ), Ta(OMe)3⁻ is a mixture of spins (⟨S²⟩ is 1.07, against 0.75 for a pure doublet), which makes B2GP-PLYP-D3(BJ) less sure.", "ωB97M-V": 4.15, "PBE0-D3(BJ)": 4.11}, {"member": "e⁻ + Mo(OMe)4 → Mo(OMe)3⁻ + OCH3", "note": "The methods disagree on the spin of Mo(OMe)4: the triplet is lower in PBE0-D3(BJ) and r²SCAN-D4, by up to 0.09 eV. The relaxed Mo(OMe)4 is taken as the singlet in every method.", "ωB97M-V": 2.72, "PBE0-D3(BJ)": 2.64, "r²SCAN-D4": 2.79, "B2GP-PLYP-D3(BJ)": 2.93}, {"member": "e⁻ + W(OMe)4 → W(OMe)3⁻ + OCH3", "note": "In the reference determinant of B2GP-PLYP-D3(BJ), W(OMe)3⁻ is a mixture of spins (⟨S²⟩ is 2.17, against 2.00 for a pure triplet), which makes B2GP-PLYP-D3(BJ) less sure.", "ωB97M-V": 3.83, "PBE0-D3(BJ)": 3.7, "r²SCAN-D4": 3.86}, {"member": "e⁻ + Si(OMe)4 → Si(OMe)3⁻ + OCH3", "ωB97M-V": 3.82, "PBE0-D3(BJ)": 3.71, "r²SCAN-D4": 3.73, "B2GP-PLYP-D3(BJ)": 4.02, "CCSD(T)": 3.99}, {"member": "e⁻ + Ge(OMe)4 → Ge(OMe)3⁻ + OCH3", "ωB97M-V": 1.19, "PBE0-D3(BJ)": 1.18, "r²SCAN-D4": 1.11, "B2GP-PLYP-D3(BJ)": 1.44, "CCSD(T)": 1.5}, {"member": "e⁻ + Sn(OMe)4 → Sn(OMe)3⁻ + OCH3", "ωB97M-V": -0.08, "PBE0-D3(BJ)": -0.13, "r²SCAN-D4": -0.18, "B2GP-PLYP-D3(BJ)": 0.03, "CCSD(T)": 0.12}]}]}